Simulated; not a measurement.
{"formula": "Cu3Ir4O12", "space_group": "Im-3", "property": "magnetic moments under pressure", "method": {"name": "r²SCAN, from cells of slightly less and more volume with the shape and atoms relaxed, at 0 K", "program": "dft", "known_error": "In our tests of r²SCAN on three strongly magnetic metals, the net moment's fall with pressure was within 12% of the measured one in two of them, but three times too small in YFe₂, and in 29 crystals whose d ln m/d ln V was 1 or more, another meta-GGA found no magnetic order in half, and typically differed by a factor of two in the rest."}, "notes": ["The values leave out spin–orbit coupling.", "The remaining notes are on the crystal's structure and ground state.", "r²SCAN binds monovalent Cu in oxides too weakly against divalent Cu and the metal, by about 0.1 eV for each Cu atom in our test against measurement. So it makes Cu₂O unstable against CuO and Cu, though the real one is stable.", "Without a U, r²SCAN can turn an insulating oxide or halide with moments into a metal.", "The magnetic orders were compared without spin–orbit coupling, which is strong on Ir, and can change which is lowest.", "r²SCAN can give a metal moments that are too large, or that the real one lacks, and can choose the wrong order."], "caution": "Some of these results are doubtful; see the notes after them.", "values": {"log_moment_slope_with_log_volume": 7.35, "hydrostatic_bulk_modulus_GPa": 231}, "structure": {"cell": {"a": 7.371}, "sites": [["Cu", "6b", 0, 0.5, 0.5], ["Ir", "8c", 0.25, 0.25, 0.25], ["O", "24g", 0, 0.1772, 0.3165]], "relaxed_in": "r²SCAN", "starting_structure": "a calculated one from the Alexandria database"}, "ground_state": {"method": "r²SCAN", "program": "dft", "energy_above_hull_meV_per_atom": 72, "magnetic_order": "ferromagnetic", "kind_of_order_is_decided_in_this_method": false}, "notes_on_the_results": {"notes": ["With 2% less and more volume (steps of 0.02 in ln V), and the shape and atoms relaxed, in the same magnetic order, the pressure changes by +4.78 and −4.47 GPa, which is a bulk modulus of 231 GPa.", "The integral of the spin density's size, which is 0.28 μB per atom, changes by −17.13% when squeezed and by +12.28% when stretched, so d ln m/d ln V is 7.35. The net moment changes by −0.888 and +0.633 μB per formula unit.", "Its elastic constants didn't settle whether the structure is mechanically stable, and these results are for it with its symmetry kept.", "The remaining notes are on the crystal's structure and ground state.", "The magnetic order is undecided, since the lowest states are too close to rank with confidence."]}, "run_times": {"this_property": ["r²SCAN relaxation in a fixed cell, 3 runs (19 atoms, 8×8×8 k-mesh, spin-polarised): from 20 s (3 steps) to 29 s (4 steps) on 16 vCPUs (AMD EPYC), summing to 72 s."]}}